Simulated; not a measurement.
{"formula": "AgCdAlTe3", "space_group": "Cm", "property": "point defect", "of": {"defect": "Te vacancy", "site": ["Te", "2a", 0.5014, 0, 0.2558]}, "method": {"name": "DD-RSH-CAM supercell at one k-point, with the atoms held where r²SCAN+rVV10 left them after a search in PBEsol, and corrected for its size", "program": "VASP 6.6.1, with our DFT code for the band gap and the permittivities, and pydefect 0.10.1 for the correction", "known_error": "Seven anion vacancies' levels were 0.2 eV from measured ones on average."}, "notes": ["Charges from +2 to −4 were calculated, in a supercell of 48 atoms whose images lie 10.9 Å apart. There, at one mean-value k-point, away from Γ, VASP relaxed 23 defect structures with PBEsol, and then, with r²SCAN+rVV10, the best at each charge that the defect held. A relaxation stops, often at its first step in the second functional, once it is predicted to gain under 4 meV more in the first or 8 meV in the second, and that gain is counted. One that runs out of steps may have up to 50 meV left. The size correction (after Kumagai and Oba) uses a static permittivity of 9.8 to 10.3 by axis. Of three sites it is on the one that is lowest at a charge of +2, by 0.19 and 0.23 eV in PBEsol. Its other charges were started only there, and on another site its levels may differ.", "VASP then ran DD-RSH-CAM on six of the defect's structures and on the perfect cell, with the atoms held. Those are the states that were stable in r²SCAN or might become so, and the hybrid hasn't tested any other charge. The valence-band top is the perfect cell's highest level, moved by r²SCAN's step from its k-point to the true top, and the gap of 1.6 eV is DD-RSH-CAM's by our DFT code. These values leave out spin–orbit coupling, which narrows the ground state's gap by 0.07 eV. DD-RSH-CAM's share of exact exchange falls from 100% at short range to 13% at long range, which is the inverse of the crystal's electronic permittivity, and is half way between at 0.4 Å.", "Only the nearest neighbours are listed, so longer bonds may be left out.", "The remaining notes are on the crystal's structure and ground state.", "r²SCAN+rVV10 puts Cu's and Ag's filled d levels too high, so such a compound's gap is typically 0.6 to 1.1 eV too narrow, and can close."], "caution": "Some of these results are doubtful; see the notes after them.", "values": {"host_band_gap_eV": 1.65, "stable_charges": [2, 0, -1, -2], "transition_levels": [{"charges": "+2/0", "above_valence_band_eV": 0.26, "below_conduction_band_eV": 1.39}, {"charges": "0/-1", "above_valence_band_eV": 1.19, "below_conduction_band_eV": 0.45}, {"charges": "-1/-2", "above_valence_band_eV": 1.48, "below_conduction_band_eV": 0.17}]}, "structure": {"cell": {"a": 14.828, "b": 4.427, "c": 6.434, "beta": 115.74}, "sites": [["Ag", "2a", 0, 0, 0], ["Cd", "2a", 0.3283, 0, 0.3257], ["Al", "2a", 0.6595, 0, 0.6421], ["Te", "2a", 0.1602, 0, 0.8833], ["Te", "2a", 0.5014, 0, 0.2558], ["Te", "2a", 0.8242, 0, 0.5899]], "relaxed_in": "r²SCAN+rVV10", "starting_structure": "a calculated one, made by putting other elements into a structure from the Materials Project or the Crystallography Open Database and relaxing it with the learned potential PET-OMat"}, "ground_state": {"method": "r²SCAN+rVV10", "program": "our DFT code", "energy_above_hull_meV_per_atom": 20, "magnetic_order": "none"}, "notes_on_the_results": {"notes": ["As the Fermi level rises through the gap, the defect's charge goes from +2 to 0, then −1, then −2. (+2/0) lies 0.26 eV above the valence-band top and 1.39 eV below the conduction-band bottom. It takes more than one electron at once (negative U), and there the charge +1 lies 0.64 eV higher. (0/−1) lies 1.19 eV above the valence-band top and 0.45 eV below the conduction-band bottom. (−1/−2) lies 1.48 eV above the valence-band top and 0.17 eV below the conduction-band bottom.", "Counting from the valence-band top, the study from r²SCAN+rVV10's energies, in HSE06's gap of 1.3 eV, has (0/−1) at 0.76 eV; (−1/−2) at 1.21 eV. That puts (0/−1) 0.57 eV and (−1/−2) 0.11 eV below HSE06's conduction-band bottom.", "At a charge of +2, its nearest Al (at first 2.57 Å away) moves about 0.75 Å outwards, its 2 nearest Ag (at first 2.75 Å away) move about 0.6 Å outwards, and its nearest Cd (at first 2.79 Å away) moves about 0.85 Å outwards. At a charge of 0, one Ag atom nearby moves 1.2 Å towards the site, and then has 1 Al at 2.67 Å, 1 Ag at 2.78 Å and 2 Te at 2.90 to 3.05 Å, while one other Ag atom moves 1.2 Å towards the site. At a charge of −1, with one unpaired electron and 36% of the atoms' spin on one Cd and one Al, one Ag atom nearby moves 1.8 Å towards the site, and then has 1 Al at 2.66 Å, 1 Ag at 2.70 Å, 1 Te at 2.79 Å and 1 Cd at 2.85 Å, while one other Ag atom moves 1.8 Å towards the site. At a charge of −2, one Ag atom nearby moves 1.8 Å towards the site, and then has 1 Al at 2.63 Å, 1 Ag at 2.69 Å, 1 Cd at 2.76 Å and 1 Te at 2.81 Å, while one other Ag atom moves 1.7 Å towards the site.", "That near the valence-band top, and at so high a charge, (+2/0) may not lie in the gap at all, given the error of the correction for the cell's size. That near the conduction-band bottom, and at so high a charge, (−1/−2) may not lie in the gap at all, given the error of the correction for the cell's size."]}, "run_times": {"this_property": ["Our DFT code, r²SCAN DFPT permittivity and Born charges with their ground state (6 atoms, 135 k-points, further k-points of its own for the field's response): 39 s on 16 vCPUs (AMD EPYC).", "Our DFT code, RPA@r²SCAN dielectric matrix at one q-point with its ground state (6 atoms, 4 k-points, 794 empty bands, 150 eV screening cutoff): 16 s on 16 vCPUs (AMD EPYC).", "Our DFT code, DD-RSH-CAM single point (6 atoms, 72 k-points): 86 s on 16 vCPUs (AMD EPYC).", "Our DFT code, DD-RSH-CAM's screened stand-in single point with band energies (6 atoms, 72 k-points, bands at 2 k-points): 91 s on 16 vCPUs (AMD EPYC).", "Our DFT code, r²SCAN single point, 2 runs (6 atoms): 5 s (48 k-points) and 29 s (192 k-points) on 4 vCPUs.", "Our DFT code, r²SCAN single point with band energies (6 atoms, 135 k-points, bands at 164 k-points): 17 s on 16 vCPUs (Intel Xeon).", "Our DFT code, r²SCAN single point with band energies (6 atoms, 135 k-points, bands at 21 k-points): 22 s on 4 vCPUs (Intel Xeon Platinum 8488C).", "Our DFT code, HSE06 single point with band energies (6 atoms, 72 k-points, bands at 2 k-points): 77 s on 16 vCPUs (AMD EPYC).", "Our DFT code, HSE06 single point (6 atoms, 72 k-points): 59 s on 16 vCPUs (AMD EPYC).", "Our DFT code, r²SCAN single point with band energies (6 atoms, 135 k-points, bands at 4 k-points): 14 s on 4 vCPUs (AMD EPYC).", "Our DFT code, r²SCAN DFPT Γ-point phonons, permittivity and Born charges with their ground state (6 atoms, 135 k-points, further k-points of its own for the field's response): 66 s on 16 vCPUs (AMD EPYC).", "pydefect, finite-size charge corrections, 35 runs: 1 to 6 s each on 4 vCPUs, summing to 83 s.", "Its runs, timed or not, include those on the perfect crystal, and the semilocal search for the defect's structures."]}}